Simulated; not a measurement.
{"material": "TiPdGe on ZnO(0001)", "family": "contacts to zinc oxide and gallium oxide", "design": {"semiconductor": "ZnO", "face": "(0001)", "contact": "TiPdGe"}, "name": "TiPdGe on ZnO(0001)", "semiconductor": "ZnO", "semiconductor_face": "(0001)", "contact": "TiPdGe", "contact_structure": "relaxed from COD 8102974", "contact_space_group": "P-62m", "spin": "none, so any magnetic order is left out", "terminating_element": null, "segregated_element": null, "method": "Periodic cells of alternating semiconductor and contact, each with two interfaces and its own orientation of the contact, which takes the strain. The learned potential PET-MAD chose each cell's endings and arrangement. Our DFT code then relaxed all but the semiconductor's middle in r²SCAN (PAW, 480 eV). A barrier joins r²SCAN's Fermi level to the bulk's HSE06 band edges through the electrostatic potential in that middle, with spin–orbit coupling in the valence edge. It is the named face's, and the interface energy is the mean of that face's and the opposite one's. The interface energy is against the bulk semiconductor and the strained contact, whose strain energy is the learned potential's, at the chemical potentials given, which are in the middle of any range that is left free, and against the pure element for any added atoms. That with no reservoir has each cell at the potentials that favour it least, of those that the two crystals allow. A relaxation has settled once its forces are under 0.12 eV/Å and the next step promises under 0.03 eV, or once they are under 0.35 eV/Å and two steps have gained under 0.03 eV.", "check_against_measurements": {"summary": "This method failed its comparison with measurements on such contacts. Against published electron barriers of 28 contacts on ZnO and β-Ga₂O₃, it was 0.57 eV off (root mean square), and 0.28 eV too low on average. The difference between two contacts was 0.75 eV off, which is worse than the 0.25 eV of predicting none, as it makes barriers vary with the metal far more than measured ones do. Compounds and interface energies are unchecked. That comparison came before the search was made to favour stoichiometric faces, and a rerun of most of its cases was still worse than predicting none. The calculated gaps of ZnO and β-Ga₂O₃ are only 2.50 and 4.19 eV, against a measured 3.35 (as quoted in Allen's thesis, University of Canterbury, 2008) and 4.88 (as quoted by Mock et al., Physical Review B 96, 245205, 2017), so hole barriers are probably too low. So these values are this method's, and aren't known to be a real contact's.", "properties": {}}, "notes": ["on this polar face the barrier is rough, as the potential's slope in the semiconductor's middle is followed in a straight line to the face", "every interface is clean and at 0 K; the search lets the outer 3 to 4 Å of each crystal mix, which for a reactive metal can take up most or all of the contact, as that may be only 11 Å thick", "the search is short and can miss the lowest arrangement, and the barriers have no image lowering or band bending", "the k-mesh is shifted to leave out the zone's centre, so states at a band's very edge aren't sampled; a negative barrier means that the Fermi level lies in the band, and its size is rough", "VASP supplied the band edges' small steps from the k-mesh to the true extrema, and the spin–orbit shift", "in choosing the cells, any more or less O than a stoichiometric face has was priced at whichever end of the semiconductor's range of chemical potentials favours it least", "the search could add or remove outer atoms, so the element that meets the contact needn't be the one that usually ends this face"], "caution": "Some of these results are doubtful; see the notes after them.", "electron_barrier_eV": -0.63, "hole_barrier_eV": 3.13, "hse06_band_gap_eV": 2.5, "interface_energy_J_per_m2": -1.36, "interface_energy_with_no_reservoir_J_per_m2": 1.09, "values_are": "means over the cells", "cells_without_a_result": 0, "barrier_standard_error_eV": 0.19, "barrier_standard_error_is": "from the 0.27 eV by which such a contact's cells usually scatter", "chemical_potentials_against_the_elements_eV": {"Zn": -1.64, "O": -1.64, "Ti": -0.71, "Pd": -0.71, "Ge": -0.71}, "cells": [{"contact_face": "(10-10)", "contact_strains_percent": [0.7, -1.8], "area_angstrom2": 72.7, "formula": "Ge18O72Pd18Ti28Zn64", "electron_barrier_eV": -0.73, "hole_barrier_eV": 3.23, "interface_energy_J_per_m2": -1.43, "rough_electron_barrier_at_the_opposite_face_eV": 0.25, "depth_of_the_deepest_atom_whose_bonding_differs_from_the_bulks_angstrom": 5.2, "k_mesh": [4, 2, 1], "largest_force_eV_per_angstrom": 0.11, "relaxation_settled": true, "thickest_mixed_layer_angstrom": 1.6, "contact_atoms": 64, "contact_atoms_over_3.6_angstrom_from_the_semiconductors": 32, "structure_from_the_learned_potential": {"lattice_angstrom": [[6.478, 0.0, 0.0], [0.0, 11.219, 0.0], [-2.084, -4.848, 36.145]], "species": ["Pd", "Pd", "Ge", "Pd", "Ge", "Ge", "Ti", "Ti", "Ti", "O", "O", "Ti", "Ti", "O", "Ti", "Zn", "Zn", "O", "Ti", "Ti", "O", "O", "O", "Zn", "O", "Zn", "Zn", "Zn", "Zn", "Zn", "O", "O", "O", "O", "O", "O", "O", "O", "Zn", "Zn", "Zn", "Zn", "Zn", "Zn", "Zn", "Zn", "O", "O", "O", "O", "O", "O", "O", "O", "Zn", "Zn", "Zn", "Zn", "Zn", "Zn", "Zn", "Zn", "O", "O", "O", "O", "O", "O", "O", "O", "Zn", "Zn", "Zn", "Zn", "Zn", "Zn", "Zn", "Zn", "O", "O", "O", "O", "O", "O", "O", "O", "Zn", "Zn", "Zn", "Zn", "Zn", "Zn", "Zn", "Zn", "O", "O", "O", "O", "O", "O", "O", "O", "Zn", "Zn", "Zn", "Zn", "Zn", "Zn", "Zn", "Zn", "O", "O", "O", "O", "O", "O", "O", "O", "Zn", "Zn", "Zn", "Zn", "Zn", "Zn", "Zn", "Zn", "Zn", "Zn", "Zn", "Zn", "Zn", "O", "O", "O", "O", "O", "Zn", "Zn", "O", "O", "Zn", "O", "O", "O", "Ti", "O", "O", "O", "O", "Ti", "Ti", "O", "Ti", "O", "Ti", "Ti", "Ti", "Ti", "Ge", "Ge", "Ge", "Pd", "Pd", "Pd", "Ti", "Ti", "Ti", "Ge", "Ge", "Ge", "Pd", "Pd", "Pd", "Pd", "Pd", "Pd", "Ge", "Ge", "Ge", "Ti", "Ti", "Ti", "Ti", "Ti", "Ti", "Ge", "Ge", "Ge", "Pd", "Pd", "Pd", "Ti", "Ti", "Ti", "Ge", "Ge", "Ge", "Pd", "Pd", "Pd"], "cartesian_positions_angstrom": [[6.498, 5.046, -14.321], [0.198, 9.052, -14.254], [4.341, 1.321, -13.949], [0.374, 0.926, -13.981], [4.378, 8.636, -13.794], [4.113, 4.924, -13.835], [2.263, 3.072, -13.286], [2.615, 10.508, -13.417], [2.3, 6.95, -13.199], [1.81, 8.832, -12.728], [0.786, 3.889, -12.369], [5.427, 6.716, -12.279], [5.5, 3.085, -12.257], [0.883, 6.49, -11.876], [5.054, 0.055, -11.885], [1.472, 1.08, -11.651], [3.526, 4.917, -11.498], [3.325, 10.683, -11.467], [0.668, 8.986, -11.256], [1.135, 4.838, -10.666], [5.476, 8.196, -10.936], [0.221, 10.734, -10.994], [4.948, 1.641, -10.94], [3.088, 2.498, -10.279], [1.926, 8.491, -10.07], [3.214, 7.005, -10.136], [5.2, 4.592, -9.894], [0.091, 2.413, -9.855], [-0.391, 6.848, -9.581], [3.125, 10.042, -9.587], [3.239, 1.994, -8.315], [4.665, 10.286, -8.284], [3.357, 7.398, -8.19], [1.752, 10.359, -8.113], [0.001, 1.823, -8.053], [1.578, 4.713, -8.485], [4.867, 4.627, -7.968], [6.484, 7.507, -7.865], [6.449, 11.097, -7.694], [1.71, 8.444, -7.561], [4.826, 8.499, -7.433], [4.838, 2.737, -7.43], [1.636, 2.871, -7.561], [3.19, 5.547, -7.536], [3.24, 0.225, -7.399], [0.074, 5.529, -7.389], [-0.012, -0.03, -5.655], [3.239, 11.267, -5.488], [1.613, 2.821, -5.608], [6.491, 5.598, -5.472], [4.86, 2.789, -5.491], [3.213, 5.592, -5.575], [1.652, 8.421, -5.567], [4.848, 8.433, -5.491], [4.87, 10.311, -4.889], [1.6, 10.284, -4.921], [6.493, 1.816, -4.926], [4.84, 4.676, -4.896], [3.214, 1.912, -4.866], [1.629, 4.657, -4.868], [6.502, 7.508, -4.912], [3.234, 7.464, -4.895], [4.858, 10.284, -2.929], [1.619, 10.284, -2.929], [6.478, 1.87, -2.929], [4.858, 4.675, -2.929], [3.239, 1.87, -2.929], [1.619, 4.675, -2.929], [6.478, 7.48, -2.929], [3.239, 7.48, -2.929], [0.0, 0.0, -2.296], [3.239, 11.219, -2.296], [1.619, 2.805, -2.296], [6.478, 5.61, -2.296], [4.858, 2.805, -2.296], [3.239, 5.61, -2.296], [1.619, 8.415, -2.296], [4.858, 8.415, -2.296], [0.0, 0.0, -0.316], [3.239, 11.219, -0.316], [1.619, 2.805, -0.316], [6.478, 5.61, -0.316], [4.858, 2.805, -0.316], [3.239, 5.61, -0.316], [1.619, 8.415, -0.316], [4.858, 8.415, -0.316], [4.858, 10.284, 0.316], [1.619, 10.284, 0.316], [6.478, 1.87, 0.316], [4.858, 4.675, 0.316], [3.239, 1.87, 0.316], [1.619, 4.675, 0.316], [6.478, 7.48, 0.316], [3.239, 7.48, 0.316], [4.858, 10.284, 2.296], [1.619, 10.284, 2.296], [6.478, 1.87, 2.296], [4.858, 4.675, 2.296], [3.239, 1.87, 2.296], [1.619, 4.675, 2.296], [6.478, 7.48, 2.296], [3.239, 7.48, 2.296], [0.0, 0.0, 2.929], [3.239, 11.219, 2.929], [1.619, 2.805, 2.929], [6.478, 5.61, 2.929], [4.858, 2.805, 2.929], [3.239, 5.61, 2.929], [1.619, 8.415, 2.929], [4.858, 8.415, 2.929], [-0.001, -0.003, 4.944], [3.238, 11.231, 4.92], [1.612, 2.81, 4.932], [6.478, 5.608, 4.967], [4.864, 2.798, 4.969], [3.212, 5.6, 4.917], [1.63, 8.415, 4.922], [4.852, 8.421, 4.914], [4.843, 10.299, 5.526], [1.632, 10.296, 5.521], [6.497, 1.851, 5.558], [4.842, 4.679, 5.306], [3.216, 1.858, 5.532], [1.61, 4.651, 5.556], [6.477, 7.501, 5.489], [3.24, 7.487, 5.661], [3.253, 5.927, 7.709], [4.852, 2.721, 8.089], [1.796, 8.328, 7.75], [4.627, 8.294, 7.698], [1.65, 2.821, 8.191], [3.218, 1.877, 7.523], [4.806, 10.249, 7.558], [1.662, 10.262, 7.549], [6.466, 7.533, 7.552], [0.04, 1.86, 7.573], [-0.007, 11.135, 8.113], [0.037, 5.687, 8.138], [4.739, 4.729, 8.263], [1.663, 4.723, 7.589], [3.234, 0.027, 8.248], [3.171, 7.553, 9.032], [0.055, 11.27, 10.09], [6.593, 5.338, 10.148], [4.874, 4.539, 10.405], [4.984, 2.618, 10.151], [1.638, 2.809, 10.298], [3.196, 0.605, 10.183], [3.249, 5.638, 10.726], [1.628, 4.605, 10.918], [3.275, 7.794, 10.845], [4.535, 9.26, 10.78], [0.099, 1.648, 10.982], [1.86, 9.145, 10.915], [6.461, 9.697, 11.384], [3.194, 10.544, 11.407], [3.5, 2.141, 11.59], [3.657, 5.608, 12.763], [5.454, 7.443, 12.726], [5.214, 0.321, 12.848], [5.491, 3.801, 12.84], [1.44, 7.197, 13.155], [1.436, 4.077, 13.318], [1.261, 0.273, 13.076], [5.981, 5.697, 14.745], [5.952, 9.479, 14.544], [5.987, 2.012, 14.775], [2.122, 5.785, 15.122], [2.201, 9.419, 14.136], [2.238, 1.978, 14.528], [3.871, 3.845, 14.791], [3.851, 7.646, 14.696], [3.785, 0.062, 14.786], [1.385, 3.65, 16.194], [1.408, 8.008, 16.12], [1.392, -0.176, 16.089], [5.454, 3.827, 16.665], [5.472, 7.658, 16.541], [5.481, 0.108, 16.584], [3.658, 5.741, 17.176], [3.556, 9.513, 17.016], [3.506, 1.928, 17.027], [0.412, 5.771, 17.857], [0.25, 9.486, 18.127], [0.298, 1.939, 18.093], [2.247, 3.839, 18.496], [2.21, 7.622, 18.487], [2.188, 0.117, 18.476], [4.655, 3.721, 18.975], [4.638, 7.688, 18.882], [4.626, 0.129, 18.924], [2.759, 5.701, 20.41], [2.762, 9.485, 20.331], [2.755, 1.956, 20.402], [5.501, 5.758, 20.196], [5.353, 9.405, 20.558], [5.491, 2.026, 20.586], [0.7, 3.87, 20.402], [0.62, 7.62, 20.386], [0.562, 0.059, 20.38]]}, "structure_relaxed_in_r2scan": {"lattice_angstrom": [[6.478, 0.0, 0.0], [0.0, 11.219, 0.0], [-2.07, -4.855, 36.245]], "species": ["Pd", "Pd", "Ge", "Pd", "Ge", "Ge", "Ti", "Ti", "Ti", "O", "O", "Ti", "Ti", "O", "Ti", "Zn", "Zn", "O", "Ti", "Ti", "O", "O", "O", "Zn", "O", "Zn", "Zn", "Zn", "Zn", "Zn", "O", "O", "O", "O", "O", "O", "O", "O", "Zn", "Zn", "Zn", "Zn", "Zn", "Zn", "Zn", "Zn", "O", "O", "O", "O", "O", "O", "O", "O", "Zn", "Zn", "Zn", "Zn", "Zn", "Zn", "Zn", "Zn", "O", "O", "O", "O", "O", "O", "O", "O", "Zn", "Zn", "Zn", "Zn", "Zn", "Zn", "Zn", "Zn", "O", "O", "O", "O", "O", "O", "O", "O", "Zn", "Zn", "Zn", "Zn", "Zn", "Zn", "Zn", "Zn", "O", "O", "O", "O", "O", "O", "O", "O", "Zn", "Zn", "Zn", "Zn", "Zn", "Zn", "Zn", "Zn", "O", "O", "O", "O", "O", "O", "O", "O", "Zn", "Zn", "Zn", "Zn", "Zn", "Zn", "Zn", "Zn", "Zn", "Zn", "Zn", "Zn", "Zn", "O", "O", "O", "O", "O", "Zn", "Zn", "O", "O", "Zn", "O", "O", "O", "Ti", "O", "O", "O", "O", "Ti", "Ti", "O", "Ti", "O", "Ti", "Ti", "Ti", "Ti", "Ge", "Ge", "Ge", "Pd", "Pd", "Pd", "Ti", "Ti", "Ti", "Ge", "Ge", "Ge", "Pd", "Pd", "Pd", "Pd", "Pd", "Pd", "Ge", "Ge", "Ge", "Ti", "Ti", "Ti", "Ti", "Ti", "Ti", "Ge", "Ge", "Ge", "Pd", "Pd", "Pd", "Ti", "Ti", "Ti", "Ge", "Ge", "Ge", "Pd", "Pd", "Pd"], "cartesian_positions_angstrom": [[6.445, 5.076, -14.431], [0.138, 9.007, -14.286], [4.286, 1.302, -14.06], [0.364, 0.905, -14.003], [4.296, 8.654, -13.971], [4.07, 4.971, -13.931], [2.222, 3.103, -13.463], [2.56, 10.51, -13.456], [2.27, 6.934, -13.378], [1.778, 8.837, -12.856], [0.597, 3.663, -12.576], [5.26, 6.837, -12.434], [5.269, 3.039, -12.352], [0.76, 6.69, -12.093], [5.065, 0.056, -11.971], [1.502, 1.047, -11.633], [3.396, 4.887, -11.56], [3.275, 10.741, -11.562], [0.626, 8.861, -11.36], [0.86, 4.962, -11.271], [5.395, 8.163, -10.954], [0.224, 10.634, -11.165], [5.078, 1.62, -11.012], [3.016, 2.64, -10.259], [1.929, 8.438, -10.187], [3.179, 6.892, -10.099], [5.151, 4.56, -9.905], [0.221, 2.51, -9.903], [-0.374, 6.771, -9.642], [3.093, 9.996, -9.681], [3.246, 1.998, -8.326], [4.637, 10.28, -8.347], [3.319, 7.399, -8.173], [1.732, 10.338, -8.183], [0.001, 1.836, -8.101], [1.631, 4.682, -8.093], [4.873, 4.645, -7.944], [6.454, 7.506, -7.93], [6.432, 11.114, -7.781], [1.678, 8.43, -7.598], [4.816, 8.498, -7.484], [4.852, 2.751, -7.466], [1.634, 2.84, -7.497], [3.214, 5.555, -7.45], [3.222, 0.21, -7.464], [0.069, 5.542, -7.363], [-0.02, -0.037, -5.69], [3.234, 11.255, -5.528], [1.614, 2.783, -5.526], [6.484, 5.617, -5.421], [4.864, 2.776, -5.502], [3.239, 5.611, -5.476], [1.64, 8.429, -5.581], [4.842, 8.446, -5.518], [4.866, 10.315, -4.914], [1.593, 10.291, -4.951], [6.483, 1.799, -4.938], [4.856, 4.661, -4.899], [3.233, 1.891, -4.875], [1.629, 4.656, -4.887], [6.488, 7.521, -4.924], [3.231, 7.491, -4.904], [4.858, 10.284, -2.929], [1.619, 10.284, -2.929], [6.478, 1.87, -2.929], [4.858, 4.675, -2.929], [3.239, 1.87, -2.929], [1.619, 4.675, -2.929], [6.478, 7.48, -2.929], [3.239, 7.48, -2.929], [0.0, 0.0, -2.296], [3.239, 11.219, -2.296], [1.619, 2.805, -2.296], [6.478, 5.61, -2.296], [4.858, 2.805, -2.296], [3.239, 5.61, -2.296], [1.619, 8.415, -2.296], [4.858, 8.415, -2.296], [0.0, 0.0, -0.316], [3.239, 11.219, -0.316], [1.619, 2.805, -0.316], [6.478, 5.61, -0.316], [4.858, 2.805, -0.316], [3.239, 5.61, -0.316], [1.619, 8.415, -0.316], [4.858, 8.415, -0.316], [4.858, 10.284, 0.316], [1.619, 10.284, 0.316], [6.478, 1.87, 0.316], [4.858, 4.675, 0.316], [3.239, 1.87, 0.316], [1.619, 4.675, 0.316], [6.478, 7.48, 0.316], [3.239, 7.48, 0.316], [4.858, 10.284, 2.296], [1.619, 10.284, 2.296], [6.478, 1.87, 2.296], [4.858, 4.675, 2.296], [3.239, 1.87, 2.296], [1.619, 4.675, 2.296], [6.478, 7.48, 2.296], [3.239, 7.48, 2.296], [0.0, 0.0, 2.929], [3.239, 11.219, 2.929], [1.619, 2.805, 2.929], [6.478, 5.61, 2.929], [4.858, 2.805, 2.929], [3.239, 5.61, 2.929], [1.619, 8.415, 2.929], [4.858, 8.415, 2.929], [0.002, -0.008, 4.934], [3.265, 11.229, 4.907], [1.63, 2.816, 4.907], [6.481, 5.636, 4.961], [4.886, 2.813, 4.934], [3.259, 5.571, 4.884], [1.563, 8.433, 4.883], [4.807, 8.402, 4.916], [4.852, 10.259, 5.564], [1.652, 10.295, 5.508], [6.508, 1.864, 5.521], [4.874, 4.678, 5.547], [3.247, 1.873, 5.505], [1.629, 4.68, 5.527], [6.431, 7.523, 5.579], [3.191, 7.464, 5.614], [3.255, 5.958, 7.657], [4.894, 2.754, 8.038], [1.962, 8.273, 7.659], [5.037, 8.612, 8.45], [1.7, 2.842, 8.168], [3.253, 1.887, 7.484], [4.906, 10.334, 7.557], [1.756, 10.235, 7.522], [6.525, 7.607, 7.64], [0.095, 1.897, 7.52], [0.126, 11.2, 8.052], [0.06, 5.697, 8.044], [4.837, 4.725, 7.616], [1.692, 4.707, 7.552], [3.29, 0.051, 8.228], [3.463, 7.522, 8.933], [0.173, 11.296, 10.001], [6.557, 5.268, 9.993], [4.909, 4.481, 10.493], [4.942, 2.61, 10.057], [1.696, 2.791, 10.27], [3.291, 0.473, 10.146], [3.228, 5.583, 10.662], [1.579, 4.59, 10.918], [3.368, 7.714, 10.82], [4.79, 9.17, 10.528], [0.161, 1.645, 10.985], [1.972, 9.06, 10.911], [6.606, 9.755, 11.273], [3.397, 10.459, 11.444], [3.464, 1.999, 11.501], [3.682, 5.584, 12.707], [5.442, 7.423, 12.715], [5.316, 0.317, 12.801], [5.538, 3.799, 12.788], [1.399, 7.154, 13.09], [1.452, 4.062, 13.338], [1.345, 0.364, 12.944], [5.949, 5.702, 14.714], [5.956, 9.454, 14.464], [5.99, 1.999, 14.749], [2.166, 5.806, 15.021], [2.053, 9.44, 14.106], [2.186, 1.946, 14.605], [3.889, 3.778, 14.725], [3.807, 7.79, 14.599], [3.756, -0.029, 14.642], [1.359, 3.734, 16.168], [1.382, 7.961, 16.096], [1.361, -0.15, 16.065], [5.43, 3.838, 16.634], [5.425, 7.653, 16.492], [5.416, 0.086, 16.512], [3.594, 5.747, 17.126], [3.5, 9.504, 16.986], [3.497, 1.937, 16.995], [0.328, 5.79, 17.929], [0.22, 9.495, 18.077], [0.264, 1.917, 18.034], [2.191, 3.85, 18.47], [2.173, 7.626, 18.487], [2.174, 0.114, 18.464], [4.6, 3.749, 18.937], [4.614, 7.657, 18.84], [4.623, 0.14, 18.872], [2.741, 5.724, 20.401], [2.713, 9.487, 20.346], [2.742, 1.972, 20.366], [5.42, 5.749, 20.244], [5.298, 9.421, 20.487], [5.444, 2.015, 20.502], [0.645, 3.869, 20.365], [0.556, 7.618, 20.387], [0.546, 0.052, 20.371]]}}, {"contact_face": "(0001)", "contact_strains_percent": [-1.8, -1.8], "area_angstrom2": 36.3, "formula": "Ge8O36Pd9Ti11Zn33", "electron_barrier_eV": -0.53, "hole_barrier_eV": 3.03, "interface_energy_J_per_m2": -1.28, "rough_electron_barrier_at_the_opposite_face_eV": 0.12, "k_mesh": [6, 6, 1], "largest_force_eV_per_angstrom": 0.039, "relaxation_settled": true, "thickest_mixed_layer_angstrom": 1.4, "contact_atoms": 28, "contact_atoms_over_3.6_angstrom_from_the_semiconductors": 12, "structure_from_the_learned_potential": {"lattice_angstrom": [[6.478, 0.0, 0.0], [-3.239, 5.61, 0.0], [-1.148, -1.348, 34.897]], "species": ["Pd", "Ge", "Ge", "Pd", "Pd", "Zn", "Ti", "Ti", "O", "O", "O", "O", "Zn", "Zn", "Zn", "O", "O", "O", "O", "Zn", "Zn", "Zn", "Zn", "O", "O", "O", "O", "Zn", "Zn", "Zn", "Zn", "O", "O", "O", "O", "Zn", "Zn", "Zn", "Zn", "O", "O", "O", "O", "Zn", "Zn", "Zn", "Zn", "O", "O", "O", "O", "Zn", "Zn", "Zn", "Zn", "O", "O", "O", "O", "Zn", "Zn", "Zn", "Zn", "Zn", "Zn", "O", "O", "Zn", "Zn", "O", "O", "O", "O", "O", "O", "Ti", "Ti", "Zn", "Ti", "Pd", "Ge", "Pd", "Ge", "Pd", "Ti", "Ti", "Ti", "Ge", "Ge", "Ge", "Pd", "Pd", "Pd", "Ti", "Ti", "Ti", "Ge"], "cartesian_positions_angstrom": [[1.877, 4.145, -13.998], [4.418, 0.917, -13.938], [-2.239, 4.671, -13.832], [1.916, 1.346, -14.004], [-0.562, 2.778, -13.698], [-0.089, 4.958, -12.522], [3.387, 2.714, -12.306], [0.024, 1.906, -10.536], [1.832, 2.64, -10.755], [4.679, 2.642, -10.668], [0.001, 0.113, -10.609], [-0.013, 5.352, -10.594], [1.705, 4.556, -10.132], [-1.717, 4.569, -10.07], [3.221, 1.508, -9.823], [1.653, 4.669, -8.166], [-1.646, 4.667, -8.123], [0.015, 1.964, -8.501], [3.243, 1.812, -7.966], [-0.003, 0.076, -7.564], [1.602, 2.811, -7.506], [-1.587, 2.795, -7.504], [0.012, 5.502, -7.425], [-0.002, 0.035, -5.605], [4.872, 2.804, -5.56], [0.001, 5.59, -5.492], [1.608, 2.806, -5.564], [1.645, 4.676, -4.886], [3.239, 1.868, -4.899], [-1.646, 4.676, -4.89], [0.001, 1.876, -4.874], [1.619, 4.675, -2.929], [3.239, 1.87, -2.929], [-1.619, 4.675, -2.929], [0.0, 1.87, -2.929], [0.0, 0.0, -2.296], [4.858, 2.805, -2.296], [0.0, 5.61, -2.296], [1.619, 2.805, -2.296], [0.0, 0.0, -0.316], [4.858, 2.805, -0.316], [0.0, 5.61, -0.316], [1.619, 2.805, -0.316], [1.619, 4.675, 0.316], [3.239, 1.87, 0.316], [-1.619, 4.675, 0.316], [0.0, 1.87, 0.316], [1.619, 4.675, 2.296], [3.239, 1.87, 2.296], [-1.619, 4.675, 2.296], [0.0, 1.87, 2.296], [0.0, 0.0, 2.929], [4.858, 2.805, 2.929], [0.0, 5.61, 2.929], [1.619, 2.805, 2.929], [-0.036, 0.018, 4.984], [4.871, 2.797, 4.913], [0.005, 5.614, 4.91], [1.63, 2.784, 4.922], [1.591, 4.627, 5.563], [3.236, 1.879, 5.756], [-1.633, 4.683, 5.249], [0.02, 1.9, 5.596], [3.038, 0.333, 7.791], [4.453, 2.807, 7.805], [1.387, 4.732, 7.568], [-0.188, 1.984, 7.627], [6.186, 0.118, 8.161], [1.29, 2.982, 8.435], [-1.752, 4.77, 8.38], [2.951, 2.008, 8.968], [2.887, 5.458, 10.161], [-1.706, 2.916, 10.54], [-0.062, 5.546, 10.531], [1.304, 3.011, 10.545], [-1.79, 4.724, 10.463], [3.051, 1.911, 10.864], [-0.181, 1.892, 11.422], [1.613, 4.717, 11.405], [-2.552, 5.66, 13.052], [3.171, 3.328, 13.237], [4.666, 1.354, 13.348], [-0.215, 5.154, 13.414], [0.729, 2.896, 13.621], [1.769, 4.662, 15.257], [2.624, 1.438, 15.244], [-1.532, 3.779, 15.255], [-0.106, 1.272, 15.223], [3.107, 3.284, 17.153], [-0.114, 5.136, 17.165], [0.685, 2.809, 17.144], [-2.514, 5.594, 17.232], [4.697, 1.417, 17.133], [1.782, 4.641, 19.032], [2.637, 1.435, 19.073], [-1.495, 3.756, 19.08], [-0.217, 1.411, 19.105]]}, "structure_relaxed_in_r2scan": {"lattice_angstrom": [[6.478, 0.0, 0.0], [-3.239, 5.61, 0.0], [-1.099, -1.213, 34.729]], "species": ["Pd", "Ge", "Ge", "Pd", "Pd", "Zn", "Ti", "Ti", "O", "O", "O", "O", "Zn", "Zn", "Zn", "O", "O", "O", "O", "Zn", "Zn", "Zn", "Zn", "O", "O", "O", "O", "Zn", "Zn", "Zn", "Zn", "O", "O", "O", "O", "Zn", "Zn", "Zn", "Zn", "O", "O", "O", "O", "Zn", "Zn", "Zn", "Zn", "O", "O", "O", "O", "Zn", "Zn", "Zn", "Zn", "O", "O", "O", "O", "Zn", "Zn", "Zn", "Zn", "Zn", "Zn", "O", "O", "Zn", "Zn", "O", "O", "O", "O", "O", "O", "Ti", "Ti", "Zn", "Ti", "Pd", "Ge", "Pd", "Ge", "Pd", "Ti", "Ti", "Ti", "Ge", "Ge", "Ge", "Pd", "Pd", "Pd", "Ti", "Ti", "Ti", "Ge"], "cartesian_positions_angstrom": [[1.849, 4.195, -14.028], [4.342, 0.957, -14.019], [-2.237, 4.63, -13.957], [1.856, 1.336, -13.963], [-0.545, 2.741, -13.658], [-0.145, 5.025, -12.568], [3.34, 2.78, -12.343], [0.047, 1.941, -11.213], [1.833, 2.721, -10.857], [4.703, 2.691, -10.777], [0.002, 0.167, -10.764], [-0.025, 5.394, -10.622], [1.71, 4.641, -10.128], [-1.734, 4.621, -10.066], [3.232, 1.578, -9.873], [1.659, 4.647, -8.176], [-1.658, 4.641, -8.134], [0.011, 1.896, -8.226], [3.241, 1.802, -8.009], [-0.004, 0.084, -7.544], [1.575, 2.772, -7.511], [-1.561, 2.756, -7.508], [0.007, 5.493, -7.467], [-0.003, 0.003, -5.554], [4.857, 2.794, -5.528], [-0.0, 5.575, -5.516], [1.621, 2.798, -5.53], [1.638, 4.662, -4.901], [3.237, 1.852, -4.916], [-1.642, 4.66, -4.905], [0.001, 1.866, -4.902], [1.619, 4.675, -2.929], [3.239, 1.87, -2.929], [-1.619, 4.675, -2.929], [0.0, 1.87, -2.929], [0.0, 0.0, -2.296], [4.858, 2.805, -2.296], [0.0, 5.61, -2.296], [1.619, 2.805, -2.296], [0.0, 0.0, -0.316], [4.858, 2.805, -0.316], [0.0, 5.61, -0.316], [1.619, 2.805, -0.316], [1.619, 4.675, 0.316], [3.239, 1.87, 0.316], [-1.619, 4.675, 0.316], [0.0, 1.87, 0.316], [1.619, 4.675, 2.296], [3.239, 1.87, 2.296], [-1.619, 4.675, 2.296], [0.0, 1.87, 2.296], [0.0, 0.0, 2.929], [4.858, 2.805, 2.929], [0.0, 5.61, 2.929], [1.619, 2.805, 2.929], [-0.06, -0.013, 4.922], [4.806, 2.783, 4.922], [-0.055, 5.595, 4.914], [1.557, 2.8, 4.921], [1.558, 4.667, 5.552], [3.173, 1.855, 5.524], [-1.676, 4.66, 5.522], [-0.051, 1.853, 5.547], [3.114, -0.029, 8.163], [4.749, 2.755, 8.082], [1.507, 4.66, 7.553], [-0.086, 1.828, 7.556], [6.391, -0.046, 8.156], [1.52, 2.79, 8.164], [-1.719, 4.628, 7.51], [3.115, 1.834, 7.513], [3.226, 5.401, 10.143], [-1.88, 2.699, 10.077], [-0.271, 5.608, 10.139], [1.584, 2.789, 10.168], [-1.725, 4.386, 11.064], [3.129, 1.802, 10.991], [0.031, 1.648, 11.209], [1.816, 4.504, 11.207], [-2.451, 5.759, 13.236], [3.217, 3.444, 13.148], [4.781, 1.55, 13.105], [-0.04, 5.311, 13.164], [0.776, 2.998, 13.274], [1.822, 4.837, 15.08], [2.618, 1.554, 15.073], [-1.407, 3.888, 15.09], [-0.102, 1.566, 15.107], [3.168, 3.43, 16.959], [-0.082, 5.278, 16.97], [0.763, 2.978, 17.05], [-2.486, 5.736, 17.024], [4.717, 1.542, 16.984], [1.821, 4.8, 18.861], [2.661, 1.569, 18.865], [-1.466, 3.901, 18.867], [-0.174, 1.546, 18.941]]}}], "notes_on_the_results": {"notes": ["in cell 1 one or more of the contact's atoms have at least four O neighbours, as in their oxide, which the mixed layer's thickness can miss; the barrier is that of this reacted interface", "in cells 1 and 2 the two interfaces together hold much more O than the semiconductor's formula gives, as the search could add and remove atoms; a real contact with less O to draw on could have another barrier", "at electron barriers under 0.37 eV the Fermi level is inside r²SCAN's own conduction band, whose electrons may hold the barrier up", "in 1 of its 2 cells the two crystals have mixed, so the interface isn't abrupt: the barrier there is that of the mixed layer found, and not of the contact's own crystal and face, and the interface energy includes the heat of that reaction, as far as this thin cell and short search let it go", "the search could add or remove atoms at the chemical potentials given, as if from a reservoir, and the interface energy includes what that gained; had the two crystals been their only source, with pure elements left over, the same cells would give 1.09 J/m², or less if those elements reacted in turn"]}, "run_times": ["structure search with the learned potential PET-MAD, 2 runs (97 to 200 atoms): 684 to 868 s each on 16 vCPUs (AMD EPYC).", "r²SCAN relaxation in our DFT code, 2 runs (97 to 200 atoms): 156 to 1,294 s each on 16 vCPUs (Intel Xeon).", "r²SCAN single point in our DFT code (200 atoms): 545 s on 16 vCPUs (AMD EPYC).", "r²SCAN single point in our DFT code (97 atoms): 228 s on 16 vCPUs (Intel Xeon)."]}